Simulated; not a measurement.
{"material": "amorphous SiO₂/largely crystalline HfO₂ with an oxide layer of 50% Mg and 50% Nb, at 10.9×10¹⁴ cations/cm²", "family": "thinner and thicker dipole layers between amorphous silica and largely crystalline hafnia", "design": {"dopant": "Mg", "codopant": "Nb", "share": 50, "cations": 12}, "added_cations_1e14_per_cm2": {"Mg": 5.44, "Nb": 5.44}, "method": "Learned potentials made this structure. NEP89 quenched the two films, and PET-MAD relaxed them, and then, with every mass set to 25 u, melted the middle of the stack at 5000 K, held it at 3200 K for 4.5 ps, cooled it to 1400 K in 9 ps and then to 100 K, and relaxed it. r²SCAN at 500 eV (PAW, Γ point, dipole correction) then relaxed it for up to 12 steps, towards 0.12 eV/Å. Atoms tagged 0 stayed where the potentials put them, and those tagged 2 moved as one body. The undoped stacks' and crystalline oxides' values were calculated beforehand in the DFT code, with the same PAW files. A threshold shift is the vacuum step of a blank, which is the same stack with a layer of HfO₂, less this stack's. The blank's layer has as many cations as this one. What HSE06 adds to the blank is taken from a blank with eight. No cell was tested for whether bonds still join the silica to the hafnia.", "check_against_measurements": "At this dose the method failed its check. With La, Al and Y, mean shifts from the blank were 0.37 V off, where predicting no shift gives 0.29, though the three came out in the measured order. From the stack with no layer, which wasn't the check's zero, they were 0.20 V off. The measured values were interpolated or scaled from other doses, and the other elements and quantities are unchecked at this one. Measured with Mg alone, in other stacks: −0.2 V (Ritzenthaler et al., ICICDT 2015) and −0.5 V (Sato et al., VLSI Symposium 2008), both at unknown doses. No measured shift was compared for Nb.", "limits": "There is no silicon channel, gate metal or fixed charge, and the layer was put at the interface by hand. The potentials have no explicit long-range electrostatics. PET-MAD's energies favour large dipoles more than r²SCAN's do, so it probably exaggerates differences between layers. The slab's free faces can set its gap. The melt's height is fixed by an assumed volume for each oxide, which the added thickness mostly repeats.", "note": "This is one small glass. Its step scatters from glass to glass by 0.6 to 1.2 V, depending on the layer, so only the mean of many is a prediction. A state's shares are as the DFT code divides it among the atoms, and another division would give other shares.", "zero_of_the_shifts": "The blank only adds HfO₂ to HfO₂, which should shift nothing, yet its vacuum step lies 0.41 ± 0.05 V from that of the stack with no layer, for an unknown cause. So the zero of these shifts is unsure by about that much, and those from the blank were mostly more negative than the measured ones. This layer's mean shift is negative from the blank and positive from the stack with no layer, so the calculation doesn't show which way it moves a threshold.", "threshold_shift_of_all_cells_V": {"mean": -0.16, "standard_error": 0.075, "cells": 128, "mean_from_the_stack_with_no_layer": 0.25}, "r2SCAN": {"vacuum_step_hafnia_less_silica_eV": -2.06, "slab_gap_eV": 2.916, "highest_filled_state_shares": {"Si": 0.03, "O": 0.95, "Hf": 0.0, "Nb": 0.0, "Mg": 0.02}, "lowest_empty_state_shares": {"Si": 0.01, "O": 0.32, "Hf": 0.05, "Nb": 0.62, "Mg": 0.0}, "threshold_shift_V": -0.501, "largest_force_left_eV_per_angstrom": 0.053, "dopants": {"Mg": {"effective_coordination_number": 4.47, "oxygen_bond_angstrom": 2.012, "share_of_its_oxygens_on_Si": 0.33, "share_of_its_oxygens_on_Hf": 0.58}, "Nb": {"effective_coordination_number": 4.78, "oxygen_bond_angstrom": 1.922, "share_of_its_oxygens_on_Si": 0.36, "share_of_its_oxygens_on_Hf": 0.46}}, "Si_O_Si_bridges": 39, "oxygens_on_one_Si": 18, "O_O_bonds": 0}, "structure_from_the_learned_potentials": {"cell_angstrom": [10.5, 10.5, 30.0], "elements": "Si O O O O O Si Si Si O O Si O O O O Si O Si O O Si Si O O O Si O O Si O O Si Si O Si O Si O O Si Si Si O O O O O Si O O O O O O O O O Si O O O Si O Si O Si O O O Si O Hf Hf Hf O O O O O O O O O O O O Hf Hf Hf O O Hf Hf Hf O Hf Hf O Hf Hf O O O O O Hf O O O Hf Hf O Hf O O O Hf O Hf O O O O O O O O Hf O O O O O O Hf Hf Hf O Hf O O O O Nb O O O O Nb Nb Mg Nb O O O Mg O O Nb O O O O O Mg O O O O Mg Mg Nb O Mg O O", "tags": "111000101110100101011000000101000111100011001001010100101011011010010101222211222112211111121122212121211122111121112212211112222212212122211122111111111111111111111111111111111", "positions_angstrom": [[10.151, 6.044, 10.83], [9.068, 5.371, 9.844], [2.899, 9.572, 11.666], [1.648, 9.165, 5.583], [3.771, 7.743, 5.205], [7.476, 1.032, 5.846], [1.874, 0.367, 15.973], [8.667, 5.42, 8.259], [6.384, 8.695, 12.944], [5.084, 5.026, 13.461], [3.136, 5.355, 11.617], [5.131, 8.196, 5.992], [5.002, 1.727, 15.391], [7.151, 5.95, 8.139], [3.136, 3.356, 7.148], [10.339, 9.819, 12.396], [9.757, 3.975, 6.237], [9.584, 8.1, 14.104], [4.71, 3.02, 7.12], [2.88, 3.513, 13.439], [2.037, 4.205, 9.404], [0.182, 9.459, 6.199], [2.316, 7.725, 5.901], [6.136, 0.165, 7.868], [9.752, 8.157, 5.862], [8.655, 4.036, 7.425], [6.038, 0.501, 6.308], [4.537, 0.096, 9.859], [9.465, 2.635, 5.431], [1.87, 5.191, 10.659], [4.958, 1.707, 6.182], [1.26, 6.576, 5.482], [10.224, 6.617, 6.046], [4.126, 9.243, 10.746], [7.443, 1.84, 16.615], [3.51, 4.97, 13.183], [7.34, 1.401, 13.838], [5.891, 5.716, 7.15], [1.317, 1.88, 8.45], [0.708, 3.971, 6.954], [5.603, 1.124, 9.156], [2.33, 6.302, 15.697], [0.189, 0.71, 8.608], [9.818, 6.382, 7.618], [3.76, 7.902, 9.822], [0.458, 9.828, 7.775], [9.933, 0.17, 5.483], [6.742, 1.504, 10.248], [9.016, 1.282, 6.199], [5.91, 4.516, 17.706], [6.062, 6.858, 5.976], [10.439, 0.369, 10.124], [9.345, 1.273, 7.82], [4.539, 5.926, 8.042], [1.064, 6.516, 10.137], [2.402, 7.455, 7.511], [9.534, 7.252, 11.669], [9.585, 5.311, 5.308], [10.197, 0.836, 11.641], [9.242, 7.471, 17.34], [4.741, 8.423, 7.563], [5.4, 8.752, 11.672], [10.074, 5.215, 15.271], [5.104, 2.772, 8.664], [9.295, 8.565, 12.591], [5.697, 9.625, 5.486], [1.774, 3.389, 8.019], [0.504, 4.776, 11.636], [5.662, 4.224, 6.55], [3.116, 7.632, 16.283], [3.788, 7.325, 8.318], [7.845, 9.184, 12.348], [4.317, 4.567, 24.355], [7.817, 9.819, 24.373], [6.067, 1.902, 23.258], [7.817, 0.787, 22.981], [9.507, 4.588, 16.71], [7.74, 7.556, 19.376], [6.069, 8.525, 24.743], [4.318, 3.314, 22.77], [7.821, 8.568, 22.788], [5.627, 7.26, 20.913], [4.625, 2.294, 19.179], [6.065, 5.714, 24.788], [6.064, 0.468, 24.794], [6.091, 4.655, 20.75], [6.174, 2.146, 21.178], [2.395, 6.299, 19.574], [4.394, 8.867, 20.721], [6.159, 6.117, 19.213], [7.998, 5.047, 18.97], [4.317, 0.786, 22.973], [9.544, 6.492, 19.379], [0.735, 3.645, 20.558], [4.317, 9.821, 24.37], [0.817, 0.788, 22.974], [0.817, 4.568, 24.361], [7.862, 3.697, 20.707], [4.32, 8.566, 22.787], [2.822, 0.987, 19.188], [7.816, 4.566, 24.359], [9.604, 4.81, 20.873], [2.567, 0.471, 24.791], [7.781, 2.4, 19.141], [7.995, 10.414, 18.885], [2.532, 2.207, 20.93], [2.569, 7.157, 23.268], [9.564, 3.275, 24.734], [0.753, 0.226, 19.116], [9.567, 2.183, 21.09], [4.244, 3.672, 20.692], [0.839, 8.996, 20.696], [9.57, 8.527, 24.744], [6.208, 0.949, 19.558], [9.695, 7.498, 21.12], [1.038, 1.703, 16.301], [7.818, 6.042, 22.975], [9.566, 1.905, 23.262], [0.818, 9.604, 15.932], [9.569, 7.158, 23.269], [2.569, 5.715, 24.788], [2.515, 7.479, 21.19], [2.618, 10.032, 20.724], [0.563, 3.996, 14.919], [0.802, 5.097, 18.941], [2.568, 3.275, 24.726], [0.813, 3.315, 22.777], [9.568, 0.47, 24.795], [2.567, 1.904, 23.257], [7.817, 3.315, 22.773], [2.904, 10.47, 17.195], [9.567, 5.715, 24.789], [0.819, 6.04, 22.974], [7.006, 4.421, 15.365], [0.818, 8.565, 22.787], [7.616, 3.724, 17.221], [0.817, 9.822, 24.369], [6.068, 7.157, 23.267], [6.066, 3.273, 24.728], [0.937, 3.484, 17.143], [2.428, 4.748, 20.954], [4.115, 5.246, 19.219], [4.319, 6.04, 22.97], [2.567, 8.527, 24.741], [6.986, 5.27, 13.758], [5.777, 9.885, 16.864], [5.192, 1.978, 12.423], [8.978, 5.569, 14.177], [2.791, 6.069, 14.167], [6.953, 2.149, 12.076], [9.777, 8.55, 15.915], [7.445, 8.737, 17.696], [9.517, 0.963, 19.506], [5.731, 7.506, 17.656], [0.954, 1.556, 12.343], [8.891, 1.686, 11.803], [3.851, 1.868, 13.824], [2.58, 0.474, 14.528], [3.61, 7.942, 18.97], [4.308, 8.774, 17.372], [10.412, 2.668, 18.793], [7.324, 4.028, 12.358], [6.71, 7.159, 13.474], [8.363, 9.659, 16.068], [2.471, 2.844, 18.236], [1.79, 10.298, 12.903], [9.592, 10.106, 20.876], [0.814, 7.678, 19.165], [0.642, 6.504, 15.646], [6.166, 9.936, 20.863], [4.063, 3.939, 17.637], [0.951, 3.325, 13.124], [6.48, 0.71, 15.374], [5.961, 9.642, 14.175], [7.913, 8.888, 20.854], [4.529, 10.235, 19.035], [2.555, 4.998, 16.673]]}, "structure_after_r2SCAN": {"cell_angstrom": [10.5, 10.5, 30.0], "elements": "Si O O O O O Si Si Si O O Si O O O O Si O Si O O Si Si O O O Si O O Si O O Si Si O Si O Si O O Si Si Si O O O O O Si O O O O O O O O O Si O O O Si O Si O Si O O O Si O Hf Hf Hf O O O O O O O O O O O O Hf Hf Hf O O Hf Hf Hf O Hf Hf O Hf Hf O O O O O Hf O O O Hf Hf O Hf O O O Hf O Hf O O O O O O O O Hf O O O O O O Hf Hf Hf O Hf O O O O Nb O O O O Nb Nb Mg Nb O O O Mg O O Nb O O O O O Mg O O O O Mg Mg Nb O Mg O O", "tags": "111000101110100101011000000101000111100011001001010100101011011010010101222211222112211111121122212121211122111121112212211112222212212122211122111111111111111111111111111111111", "positions_angstrom": [[10.074, 6.033, 10.842], [9.024, 5.343, 9.844], [2.721, 9.641, 11.55], [1.648, 9.165, 5.583], [3.771, 7.743, 5.205], [7.476, 1.032, 5.846], [1.507, 0.336, 15.881], [8.667, 5.42, 8.259], [6.199, 8.662, 12.862], [4.826, 4.971, 13.532], [3.037, 5.316, 11.615], [5.131, 8.196, 5.992], [4.745, 1.622, 15.298], [7.151, 5.95, 8.139], [3.136, 3.356, 7.148], [10.137, 9.783, 12.36], [9.757, 3.975, 6.237], [9.202, 8.101, 14.075], [4.71, 3.02, 7.12], [2.645, 3.451, 13.43], [1.992, 4.218, 9.394], [0.182, 9.459, 6.199], [2.316, 7.725, 5.901], [6.136, 0.165, 7.868], [9.752, 8.157, 5.862], [8.655, 4.036, 7.425], [6.038, 0.501, 6.308], [4.401, 0.108, 9.758], [9.465, 2.635, 5.431], [1.779, 5.176, 10.653], [4.958, 1.707, 6.182], [1.26, 6.576, 5.482], [10.224, 6.617, 6.046], [3.969, 9.286, 10.671], [7.167, 1.823, 16.54], [3.273, 4.909, 13.193], [7.144, 1.325, 13.802], [5.891, 5.716, 7.15], [1.317, 1.88, 8.45], [0.708, 3.971, 6.954], [5.536, 1.105, 9.129], [1.973, 6.289, 15.619], [0.189, 0.71, 8.608], [9.818, 6.382, 7.618], [3.672, 7.899, 9.808], [0.458, 9.828, 7.775], [9.933, 0.17, 5.483], [6.654, 1.403, 10.256], [9.016, 1.282, 6.199], [5.516, 4.465, 17.599], [6.062, 6.858, 5.976], [10.348, 0.381, 10.11], [9.345, 1.273, 7.82], [4.539, 5.926, 8.042], [0.986, 6.517, 10.163], [2.402, 7.455, 7.511], [9.428, 7.234, 11.662], [9.585, 5.311, 5.308], [10.037, 0.82, 11.621], [8.822, 7.41, 17.247], [4.741, 8.423, 7.563], [5.208, 8.818, 11.623], [9.759, 5.194, 15.176], [5.104, 2.772, 8.664], [9.078, 8.548, 12.536], [5.697, 9.625, 5.486], [1.774, 3.389, 8.019], [0.41, 4.751, 11.622], [5.662, 4.224, 6.55], [2.746, 7.642, 16.155], [3.788, 7.325, 8.318], [7.639, 9.15, 12.222], [3.86, 4.588, 24.25], [7.36, 9.841, 24.268], [5.609, 1.924, 23.154], [7.36, 0.809, 22.876], [9.162, 4.582, 16.607], [7.303, 7.526, 19.292], [5.611, 8.546, 24.638], [3.861, 3.335, 22.666], [7.363, 8.59, 22.683], [5.153, 7.239, 20.789], [4.189, 2.26, 19.094], [5.607, 5.736, 24.683], [5.606, 0.49, 24.69], [5.66, 4.64, 20.64], [5.724, 2.144, 21.08], [1.969, 6.281, 19.462], [3.958, 8.852, 20.619], [5.734, 6.076, 19.1], [7.587, 5.027, 18.865], [3.86, 0.808, 22.868], [9.12, 6.472, 19.29], [0.306, 3.643, 20.457], [3.859, 9.842, 24.265], [0.359, 0.809, 22.869], [0.359, 4.59, 24.256], [7.432, 3.686, 20.605], [3.862, 8.588, 22.682], [2.401, 0.963, 19.081], [7.358, 4.588, 24.254], [9.168, 4.81, 20.778], [2.11, 0.492, 24.686], [7.347, 2.372, 19.06], [7.573, 10.372, 18.825], [2.068, 2.214, 20.826], [2.111, 7.178, 23.163], [9.106, 3.296, 24.629], [0.305, 0.193, 18.996], [9.128, 2.188, 20.992], [3.803, 3.664, 20.585], [0.408, 8.991, 20.587], [9.113, 8.549, 24.639], [5.78, 0.925, 19.479], [9.253, 7.518, 21.014], [0.666, 1.673, 16.183], [7.36, 6.064, 22.87], [9.109, 1.927, 23.158], [0.456, 9.574, 15.85], [9.111, 7.179, 23.164], [2.111, 5.737, 24.683], [2.065, 7.486, 21.076], [2.184, 10.034, 20.609], [0.269, 3.98, 14.861], [0.376, 5.085, 18.855], [2.111, 3.297, 24.621], [0.355, 3.336, 22.672], [9.111, 0.492, 24.69], [2.11, 1.925, 23.152], [7.359, 3.336, 22.668], [2.509, 10.465, 17.129], [9.109, 5.737, 24.684], [0.361, 6.061, 22.87], [6.762, 4.43, 15.298], [0.36, 8.587, 22.682], [7.258, 3.719, 17.132], [0.36, 9.843, 24.264], [5.61, 7.179, 23.162], [5.608, 3.294, 24.623], [0.543, 3.451, 17.042], [1.996, 4.757, 20.859], [3.694, 5.22, 19.118], [3.861, 6.061, 22.865], [2.11, 8.549, 24.636], [6.732, 5.227, 13.66], [5.408, 9.858, 16.814], [5.003, 1.906, 12.368], [8.717, 5.526, 14.031], [2.475, 6.01, 14.109], [6.77, 2.084, 12.06], [9.409, 8.529, 15.876], [7.031, 8.696, 17.621], [9.09, 0.949, 19.416], [5.309, 7.472, 17.561], [0.804, 1.5, 12.337], [8.752, 1.691, 11.823], [3.612, 1.778, 13.727], [2.301, 0.4, 14.484], [3.168, 7.933, 18.849], [3.912, 8.763, 17.281], [9.984, 2.651, 18.69], [7.052, 3.987, 12.273], [6.478, 7.101, 13.306], [8.01, 9.663, 16.054], [2.059, 2.834, 18.145], [1.584, 10.208, 12.84], [9.176, 10.127, 20.812], [0.378, 7.671, 19.059], [0.298, 6.498, 15.549], [5.732, 9.922, 20.787], [3.664, 3.913, 17.541], [0.718, 3.268, 13.102], [6.247, 0.641, 15.327], [5.796, 9.548, 14.14], [7.502, 8.902, 20.746], [4.116, 10.212, 18.947], [2.175, 5.019, 16.636]]}, "run_times": ["melt and quench of 2 cells with the learned potential PET-MAD, 64 runs (177 atoms): 2,523 to 6,088 s each on 4 vCPUs (AMD EPYC, Intel Xeon).", "r²SCAN relaxation, 128 runs (177 atoms): 108 to 919 s each on 16 vCPUs (AMD EPYC, Intel Xeon).", "HSE06 single point, 4 runs (177 atoms): 481 to 632 s each on 16 vCPUs (AMD EPYC)."]}